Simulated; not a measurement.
{"formula": "Co5SbO8", "space_group": "C2/c", "property": "Mössbauer parameters", "of": {"nucleus": "121Sb"}, "method": {"name": "r²SCAN", "program": "dft", "known_error": "In our tests its isomer shifts missed 16 measured ones by 0.5 mm/s on average, and its quadrupole couplings missed 83 measured ones of various elements, three of them Sb's, by 10% in the median."}, "notes": ["The parameters are for atoms at rest. Velocities are for the γ ray of 37.13 keV. They are calculated without the U, on the structure and in the magnetic order that r²SCAN+U gave. The coupling is eQVzz, for the ground level's tabulated quadrupole moment Q of −543 mb (Stone, IAEA, INDC(NDS)-0833, 2021).", "The hyperfine field rests on the calculated magnetic order, leaves out its orbital and dipolar parts, and isn't given as a value. At Sb in Pd₂MnSb it was 15% too large (Phys. Rev. C 13, OSTI 7362589).", "The isomer shift is against InSb, from the density at the nucleus by a straight line that is fitted to the measured shifts of 16 sites. In our tests that line put InSb itself at +0.47 mm/s, and not at zero. How well it ranks similar crystals hasn't been tested.", "Spin–orbit coupling is left out, which can move the gradients at and beside Sb. In our tests it moved some heavy elements' by next to nothing, and Bi's in Bi₂Se₃ by over half.", "The gradients are those of the magnetic state, whose order, uneven filling of the orbitals or slight distortion can give a site a gradient or an asymmetry that the structure's symmetry forbids.", "The remaining notes are on the crystal's structure and ground state.", "In our tests on oxides, the gap in r²SCAN with a U missed measured ones by 0.5 eV on average, and was about as often too wide as too narrow.", "r²SCAN+U can choose the wrong magnetic order, or give one to a crystal that really has none."], "caution": "The crystal's structure or ground state is in some doubt; see the notes after the results.", "structure": {"cell": {"a": 10.677, "b": 5.966, "c": 10.333, "beta": 108.96}, "sites": [["Co", "4a", 0, 0, 0], ["Co", "4b", 0, 0.5, 0], ["Co", "4e", 0, 0.7479, 0.25], ["Co", "8f", 0.2028, 0.2464, 0.3192], ["Sb", "4c", 0.25, 0.25, 0], ["O", "8f", 0.1009, 0.2694, 0.6107], ["O", "8f", 0.1289, 0.0232, 0.8827], ["O", "8f", 0.1307, 0.4828, 0.8852], ["O", "8f", 0.1311, 0.2504, 0.1144]], "relaxed_in": "r²SCAN+U (U = 2.3 eV on Co)", "starting_structure": "a calculated one from the Materials Project"}, "values": {"sites": {"Sb": {"isomer_shift_mm_per_s": 6.89, "quadrupole_coupling_mm_per_s": 0.69, "Vzz_1e21_V_per_m2": -1.57, "asymmetry": 0.53, "Vzz_axis": "at 47° to its shortest bond (to O)", "contact_hyperfine_field_T": null}}}, "ground_state": {"method": "r²SCAN+U", "program": "dft", "energy_above_hull_meV_per_atom": 15, "magnetic_order": "antiferromagnetic", "kind_of_order_is_decided_in_this_method": false}, "notes_on_the_results": {"notes": ["At Sb the calculation gives a contact hyperfine field of zero.", "By Löwdin's projections, Sb's valence shell holds 1.04 s and 1.81 p electrons, of which the p orbital along the axis of Vzz holds 0.61 electrons, and the two across it 0.60 each on average. These counts move charge from anions to cations, so they compare only between sites with like neighbours, and to about 0.03 electron. In our tests an imbalance of under 0.2 electron followed the gradient poorly. In a few test crystals an s electron was worth about −19 mm/s of shift, and a p electron +1.", "The remaining notes are on the crystal's structure and ground state.", "The magnetic order is undecided, since the lowest states are too close to rank with confidence.", "In rougher runs, whose k-points may differ, another magnetic order lies only 1.4 meV per Co below the one that is given, and has a gap in r²SCAN+U that is about 0.4 eV narrower.", "The electrons with a U may settle in several states, and this is the lowest that a search found in this cell."]}, "run_times": {"this_property": ["r²SCAN single point, 3 runs (56 atoms, spin-polarised): from 2.7 min (16 k-points) to 5.6 min (60 k-points) on 16 vCPUs (AMD EPYC), summing to 12 min.", "r²SCAN single point with electric field gradients (56 atoms, 60 k-points, spin-polarised): 2.9 min on 16 vCPUs (AMD EPYC).", "Together these used 3.9 vCPU-hours."]}}